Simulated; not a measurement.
{"material": "amorphous In₈₀Ga₂₀ oxide", "nominal_atomic_percent": {"Ga": 8.0, "In": 32.0, "O": 60.0}, "how_its_cells_were_made": "The learned potential PET-MAD-S 1.6 cooled 6 melts of about 100 atoms (starting temperature 3200 to 4000 K) at 71 to 680 K/ps, with its pressure corrected to DFT's, to 45% of their starting temperature, and then to 300 K in a few ps. VASP, in r²SCAN+rVV10 without spin, then relaxed each glass's atoms and volume at 0 K. Springs kept the hot anions from pairing. So fast a quench leaves more disorder than a real glass has, and the composition may really crystallise or unmix.", "cell": "Number 2 of 6. One cell's values scatter about the glass's.", "atoms_in_the_cell": {"Ga": 8, "In": 32, "O": 60}, "structure": {"method": "A learned potential's quench, last relaxed in r²SCAN+rVV10 by our DFT code.", "cubic_cell_side_angstrom": 11.006, "positions_angstrom": {"Ga": [[6.33, 3.83, 4.27], [7.76, 8.08, 8.64], [8.63, 9.91, 0.16], [6.94, 6.09, 1.92], [8.66, 2.35, 2.63], [1.91, 2.05, 7.11], [10.64, 4.61, 6.63], [10.91, 0.19, 5.94]], "In": [[3.71, 4.1, 1.92], [4.11, 9.12, 5.74], [10.12, 7.73, 5.74], [1.43, 5.46, 3.85], [2.25, 6.89, 0.47], [9.91, 10.19, 8.5], [1.81, 4.14, 9.48], [4.36, 6.91, 3.51], [4.77, 5.75, 9.92], [10.57, 7.78, 1.95], [7.67, 9.99, 5.61], [7.87, 4.73, 8.5], [2.77, 9.88, 2.76], [2.22, 6.77, 7.45], [7.06, 6.51, 5.77], [9.83, 4.61, 0.2], [5.23, 9.21, 11.0], [2.33, 10.15, 8.65], [6.47, 2.96, 0.14], [0.28, 0.07, 0.99], [4.73, 2.95, 8.26], [7.57, 8.83, 2.69], [4.21, 4.93, 5.97], [0.83, 2.14, 3.52], [3.59, 1.05, 10.81], [6.13, 0.07, 8.48], [8.05, 2.08, 6.33], [10.75, 7.18, 9.42], [5.61, 0.7, 2.63], [4.51, 1.18, 5.67], [9.26, 5.06, 3.91], [9.8, 2.07, 9.18]], "O": [[8.15, 3.03, 4.36], [6.58, 9.23, 9.34], [7.0, 9.9, 0.92], [5.83, 7.6, 2.21], [1.72, 0.18, 10.48], [0.11, 6.33, 0.56], [8.29, 0.69, 8.2], [8.15, 8.12, 4.7], [1.06, 1.5, 5.43], [2.96, 0.46, 7.1], [0.11, 0.81, 7.79], [1.45, 8.7, 1.41], [5.96, 4.97, 0.87], [0.13, 3.24, 10.35], [4.13, 7.5, 10.7], [5.57, 1.62, 9.81], [4.64, 4.75, 3.77], [4.11, 10.78, 4.25], [7.21, 1.81, 1.71], [2.9, 2.4, 9.09], [5.81, 10.17, 6.53], [8.75, 8.85, 7.23], [1.65, 6.32, 9.45], [5.52, 2.18, 4.12], [5.12, 7.16, 5.48], [3.18, 4.79, 10.99], [3.01, 8.36, 4.1], [4.24, 10.42, 9.55], [9.7, 9.64, 1.69], [2.48, 5.94, 5.53], [6.99, 6.59, 7.96], [9.1, 8.58, 9.91], [9.25, 5.81, 9.57], [3.12, 8.57, 7.44], [6.0, 4.24, 9.28], [1.85, 3.71, 2.78], [0.12, 6.43, 7.18], [9.08, 4.13, 2.05], [8.48, 7.1, 1.77], [10.73, 6.75, 3.77], [3.54, 2.95, 6.39], [9.21, 3.47, 7.43], [9.74, 0.24, 10.47], [6.07, 1.8, 7.04], [9.12, 0.5, 5.51], [6.98, 10.51, 3.7], [0.99, 3.67, 7.54], [8.36, 3.31, 10.19], [1.69, 0.56, 2.43], [4.53, 2.32, 1.23], [6.29, 4.46, 6.08], [7.18, 5.46, 3.67], [4.31, 10.51, 1.4], [10.22, 1.51, 2.4], [0.19, 9.46, 5.61], [3.76, 5.27, 8.06], [0.57, 8.98, 8.77], [10.97, 4.14, 4.82], [9.04, 5.78, 5.91], [2.8, 6.13, 2.34]]}}, "density": {"method": "The volume that VASP's r²SCAN+rVV10 gave after the learned potential's quench.", "known_error": "It was 4% from the measured density (root mean square) in 45 oxide glasses and dense films.", "g_per_cm3": 6.47}, "thermal_conductivity": {"method": "Calculated by the harmonic theory of Allen and Feldman, in r²SCAN+rVV10 without spin, by our plane-wave PAW DFT code. That relaxed the cell's atoms again at its volume, to 0.003 eV/Å, and found its force constants by perturbation theory, at 500 eV and Γ. They were interpolated to 4×4×4 wavevectors, with the long-ranged forces of the Born charges. A mode's diffusivity sums its couplings to the others by the heat flux, and we gave that sum's delta function a Gaussian's standard deviation of 0.98 meV, which is four spacings of the lower half of the modes. The modes have Bose–Einstein statistics, and the structure is frozen at every temperature. Anharmonicity, the long free paths of sound waves, any electrons' heat and a film's interfaces are left out.", "known_error": "It usually reads low, and it failed its check on films. For about 55 bulk oxide glasses at room temperature, it gave a median 0.8 of the measured value, and 0.65 to 1.1 for eight in ten. About a quarter of those were measured as diffusivities, which we multiplied by our own heat capacities. For 19 oxide and nitride films the median was 0.8 too, but that range was 0.5 to 1.6, and it predicted the changes between one laboratory's films no better than assuming none. In–Zn and In–Ga–Zn oxides read 0.45 to 0.75, and no oxide of Hf or Zr could be checked. Other temperatures are nearly unchecked, and the cold values can be much lower still, as Si₃N₄'s was at 100 K.", "at_300_k_w_per_m_k": 0.754, "along_x_y_and_z_at_300_k_w_per_m_k": [0.798, 0.771, 0.695], "by_temperature_w_per_m_k": {"100 K": 0.435, "150 K": 0.565, "200 K": 0.653, "250 K": 0.713, "300 K": 0.754, "400 K": 0.804, "500 K": 0.83, "600 K": 0.846}}, "dielectric_response": {"method": "Perturbation theory in r²SCAN+rVV10 by our DFT code, on a shifted 2×2×2 mesh, with the ions' part from the harmonic modes at Γ. One soft mode can dominate that part in a cell.", "known_error": "These weren't themselves checked against measurements. In 356 oxide cells both constants were a median 2% above those of a method in VASP, whose static constant erred by about 25% against measured oxides. That one was 1.6 to 1.8 times too high for five of nine films with much La or Zr, and only 0.4 to 0.6 of the four highest measured constants, those of Nb₂O₅, SrTa₂O₆, LaLuO₃ and a bismuth borate.", "electronic_dielectric_constant": 4.27, "static_dielectric_constant": 14.5, "mean_born_charges_e": {"Ga": 2.91, "In": 3.23, "O": -2.11}}, "notes_on_the_results": {"remarks": ["1 of the 6 melts showed Bragg peaks at first, and ended amorphous only when cooled again, faster."]}, "run_times": ["r²SCAN+rVV10 relaxation, perturbation theory with a field and Allen–Feldman sums in our DFT code (100 atoms): 691 s on 16 vCPUs (AMD EPYC)."]}